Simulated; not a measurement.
{"formula": "CuNb3O8", "space_group": "P2_1/c", "property": "a calculation that gave no result", "of": "the paramagnet's gap, local moments and mass enhancement, from its d electrons' repulsion", "method": {"name": "DFT+DMFT, starting from the crystal as relaxed in r²SCAN", "program": "Quantum ESPRESSO 7.5", "settings": {"double_counting": "following", "bands": "pbesol", "kelvin": 600, "anion_u": true}, "in_general": "Dynamical mean-field theory solves open d shells' density–density repulsion by quantum Monte Carlo, without magnetic order, spin–orbit coupling or correlations between atoms. It starts from DFT, with a fixed U lowering anions' p levels. U is from linear response (±0.5 eV), and J 70% of the atom's. Gaps are mostly within 1 eV of measurement (Fe₂O₃'s is nearly doubled), γ within about threefold. Some Mott insulators stay metallic. This calculation starts from PBEsol's bands. In our tests its gaps on r²SCAN's and PBEsol's bands differed by up to about 0.8 eV, either way. On r²SCAN's its γ was lower in 9 of 10 metals, typically by 15%, and so further below measurement in 8. On r²SCAN's bands over a third of the high-spin oxides of Mn, Fe and Co didn't settle, and so got no values. On PBEsol's, the fluoride MnF₂'s gap is 2 to 4 eV too narrow. Quantum ESPRESSO gives the bands and U. TRIQS gives the orbitals and lattice sums, and w2dynamics the Monte Carlo, which TRIQS repeats. Our own scripts run the loop, fit the self-energy, and derive gaps, masses and γ."}, "notes": ["Its times may leave out other runs that it had begun."], "structure": {"cell": {"a": 7.523, "b": 5.047, "c": 15.314, "beta": 107.35}, "sites": [["Cu", "4e", 0.2409, 0.244, 0.0801], ["Nb", "4e", 0.0164, 0.7448, 0.1645], ["Nb", "4e", 0.2478, 0.7494, 0.4242], ["Nb", "4e", 0.4911, 0.2378, 0.3324], ["O", "4e", 0.0032, 0.0692, 0.0987], ["O", "4e", 0.0849, 0.581, 0.7844], ["O", "4e", 0.1475, 0.0734, 0.4527], ["O", "4e", 0.2349, 0.6025, 0.1549], ["O", "4e", 0.2782, 0.0781, 0.8452], ["O", "4e", 0.3507, 0.6028, 0.5387], ["O", "4e", 0.416, 0.0724, 0.2182], ["O", "4e", 0.4585, 0.5737, 0.8995]], "relaxed_in": "r²SCAN", "starting_structure": "a calculated one from the Materials Project"}, "notes_on_the_results": {"notes": ["In PBEsol without spin, the d shells of Cu, Nb1, Nb2 and Nb3 have under 0.25 states in the nearest 1.5 eV of the filled bands or of the empty ones. That is this method's cut-off, so it finds no open shell to correlate."]}, "run_times": {"this_calculation": ["Quantum ESPRESSO, PBEsol ground state with its orbital projections (48 atoms): 3.9 min on 16 vCPUs (AMD EPYC)."]}}